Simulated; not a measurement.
{"formula": "InGaO3", "space_group": "R-3", "property": "Seebeck coefficient against doping and temperature", "of": {"carriers": "electrons"}, "method": {"name": "Boltzmann equation at a constant relaxation time, on r²SCAN's bands with spin–orbit coupling", "program": "The DFT code and BoltzTraP2 26.3.1"}, "notes": ["BoltzTraP2 interpolated the bands from 252 k-points that symmetry leaves distinct, and misses further points near the edges by about 3 meV.", "Each mass is that of one parabolic band with as many electrons and the same conductivity or Seebeck coefficient.", "The values without an axis are for grains of all orientations side by side.", "While one sign of carrier conducts, the coefficient depends on how the relaxation time changes with energy, and not on its length. The second set of values has scattering in proportion to the density of states, which in doped crystals missed measurements by more, nearly always falling short, and sometimes had the wrong sign.", "The highest power factor is sought among the dopings of 10¹⁷ to 10²¹ per cm³ that give the coefficient the carriers' own sign, and leave the Fermi level within 0.5 eV of the gap.", "Doping only moves the Fermi level in the static crystal's bands, which is crude at 10²¹ per cm³. Phonon drag and polarons are left out, and whether the crystal can be so doped or so heated isn't calculated.", "The remaining notes are on the crystal's structure and ground state.", "The gap of an oxide of Zn, Cd, In or tetravalent Sn in r²SCAN is often half the real one."], "caution": "Some of these results are doubtful; see the notes after them.", "values": {"net_doping_per_cm3": [1e+18, 1e+19, 1e+20, 1e+21], "seebeck_coefficient_microvolt_per_K": {"300 K": [-298, -124, -32, null], "600 K": [-388, -199, -64, null], "900 K": [-442, -249, -92, null]}, "seebeck_coefficient_with_scattering_by_density_of_states_microvolt_per_K": {"300 K": [-250, -88, -16, null], "600 K": [-337, -154, -34, null], "900 K": [-389, -199, -54, null]}, "seebeck_coefficient_by_axis_microvolt_per_K": {"a": {"300 K": [-298, -124, -32, null], "600 K": [-388, -199, -64, null], "900 K": [-442, -249, -93, null]}, "c": {"300 K": [-298, -124, -32, null], "600 K": [-388, -199, -63, null], "900 K": [-442, -249, -92, null]}}, "conductivity_over_relaxation_time_1e18_per_ohm_m_s": {"300 K": [0.13, 1.2, 11, null], "600 K": [0.12, 1.2, 11, null], "900 K": [0.12, 1.2, 10, null]}, "conductivity_over_relaxation_time_by_axis_1e18_per_ohm_m_s": {"a": {"300 K": [0.13, 1.2, 11, null], "600 K": [0.12, 1.2, 11, null], "900 K": [0.12, 1.1, 10, null]}, "c": {"300 K": [0.13, 1.3, 11, null], "600 K": [0.12, 1.2, 11, null], "900 K": [0.12, 1.2, 11, null]}}, "fermi_level_above_the_conduction_band_bottom_eV": {"300 K": [-0.02, 0.07, 0.33, null], "600 K": [-0.1, 0.04, 0.32, null], "900 K": [-0.2, -0.01, 0.31, null]}, "conductivity_mass_in_electron_masses": {"300 K": [0.22, 0.23, 0.26, null], "600 K": [0.23, 0.24, 0.27, null], "900 K": [0.24, 0.24, 0.27, null]}, "seebeck_mass_in_electron_masses": {"300 K": [0.22, 0.22, 0.23, null], "600 K": [0.22, 0.22, 0.23, null], "900 K": [0.22, 0.22, 0.24, null]}, "highest_power_factor_over_relaxation_time_1e10_W_per_m_K2_s": {"300 K": 1.9, "600 K": 5.3, "900 K": 9.5}, "doping_at_that_power_factor_per_cm3": {"300 K": 9e+18, "600 K": 3e+19, "900 K": 5e+19}, "seebeck_coefficient_at_that_power_factor_microvolt_per_K": {"300 K": -129, "600 K": -134, "900 K": -134}, "gap_of_these_bands_eV": 2.43}, "structure": {"cell": {"a": 5.226, "c": 14.113}, "sites": [["In", "6c", 0, 0, 0.1382], ["Ga", "6c", 0, 0, 0.3504], ["O", "18f", 0.0223, 0.3797, 0.9216]], "relaxed_in": "r²SCAN", "starting_structure": "a calculated one from the Alexandria database"}, "ground_state": {"method": "r²SCAN", "program": "dft", "energy_above_hull_meV_per_atom": 44, "magnetic_order": "none"}, "notes_on_the_results": {"notes": ["The bands have a gap of 2.43 eV, against a gap of 2.43 eV without spin–orbit coupling.", "Within 0.3 eV of their bottom, the conduction bands have minima at Γ (one valley).", "A null Seebeck coefficient at one doping is where the Fermi level would lie over 0.5 eV beyond the gap, which wasn't calculated.", "The remaining notes are on the crystal's structure and ground state.", "The crystal lies 44 meV per atom above another structure of this formula, a measured one (COD 4031807) in space group P6_3/mmc."], "on_the_method": {"known_error": "In our only tests with gaps over 1 eV in r²SCAN, on three oxides and TiCoSb, whose gaps reach 2.2 eV, it fell short of all 14 measured coefficients, typically by a third."}}, "run_times": {"this_property": ["r²SCAN+SOC single point with band energies, 3 runs (10 atoms, 98 k-points): from 10 s (bands at 60 k-points) to 21 s (bands at 204 k-points) on 16 vCPUs (AMD EPYC), summing to 43 s.", "BoltzTraP2, band interpolation and Boltzmann transport (10 atoms, 10 bands, 252 irreducible k-points): 9 s on 4 vCPUs (Intel Xeon).", "BoltzTraP2, band interpolation and search for valleys (10 atoms, 10 bands, 252 irreducible k-points): 4 s on 4 vCPUs (Intel Xeon).", "Together these used 12 vCPU-minutes."]}}